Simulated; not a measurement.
{"series": "XPS lines: A vacancy of Ti, in a stack of monoclinic HfO₂(010) between TiN(001) electrodes, by its depth", "what_changes": "its depth. The atom with the hole differs too, as each member says", "about": "These values are gathered from the members' own records, and the series may have further members that aren't given here. A pair of members is compared in the methods that have both. The methods disagree on it if two put it in opposite orders, each by more than any stated margin, and it's otherwise too close to tell if one is within that margin. Signs are counted likewise. A percentage is null where the mean size is within the margin. Agreement between methods doesn't show that they're right.", "quantities": [{"quantity": "the change that the defect makes in an atom's N 1s binding energy, in eV", "methods_and_checks": ["XPS binding energies by ΔSCF in VASP 6.6.1, with plane waves to 420 eV and PAW potentials, in the meta-GGA r²SCAN, the meta-GGA LAK and the GGA PBEsol, each self-consistent. A binding energy is the total energy with one core electron taken from one atom, less the ground state's, with the atoms held. The valence electrons relax about the hole. The hole is spherical and has no spin, and the other core electrons are frozen, so there are no multiplets, spin–orbit splittings, satellites or widths. The structures were relaxed beforehand in our DFT code's r²SCAN. The runs have the one k-point (¼, ¼, 0), 0.2 eV of Gaussian smearing and no spin. The electron goes to the Fermi level, so the cell stays neutral. The hole's periodic images are removed by this study's own model of a Gaussian charge between grounded plates, with the oxide's calculated optical permittivity. The metal's electrons screen the hole, partly on its own atom, whose gain is counted in the bands within about 1 eV of the Fermi level. Holes are made only in the metal and within about 5.5 Å of it, since in so small a cell a further one and its images can pull the oxide's conduction band down to the Fermi level. The defect has the lowest form that a search found near its site, from starts that were built by rule or proposed by learned potentials. It's named as it was built, and its bonds show what it became. Only a few of the added and near atoms have a hole. Most near ones were picked for a bond to an added atom or for the largest change of their potential in our DFT code, so they aren't typical. The Fermi level sets its charge. Its own images are removed by that model too, with the static permittivity and a charge that is fitted to the far atoms' levels. Each binding energy is calculated as a difference from the same line in a gas, and put on an absolute scale by the measured N 1s at 405.56 eV in NH₃ (as given in Huang, J. Chem. Theory Comput., 20, 7990, 2024). A shift uses no measured value. Against measurements, this study's HSE06 values (r²SCAN's at metals) were off on average by 0.32 eV (28.4%) in 55 shifts of atoms at interfaces or defects (with the right sign in 50 of the 51 of 0.3 eV or more), 0.33 eV (12.1%) in 16 shifts between layers (with the right sign in 16 of the 16 of 0.3 eV or more) and 0.42 eV (42% of a typical shift of 1 eV) in 38 lines counted from another element's or from a metal's Fermi level. Our marks are 25% with nine right signs in ten for each of the first two groups, and 0.5 eV for the third. By those, the first misses. Without GeO₂'s values, whose miss led us to change Ge's PAW file, the first group was 0.29 eV (26.6%) off, and the first misses. 49 more measured values have no calculated one. A measured peak's assignment to a bonding is itself often inferred, and some were measured on another shell, as Ga's and Ge's 3d. As a test of the frozen core, HSE06's shifts between gas molecules were set against all-electron ΔSCF in PySCF: N 1s was, on average over 5 shifts, 0.07 eV (2%) off. Each value is one atom's, in one small model, and atoms of one bonding differ by a few tenths of an eV in a glass. The core is frozen but for the hole."], "members": [{"member": "a vacancy of Ti (built at Ti56), 4.2 Å into the electrode from the electrode's outer plane at interface 1: N53, 2.2 Å from the defect's centre, with bonds to five Ti", "r²SCAN": -0.58, "LAK": -0.59, "PBEsol": -0.56}, {"member": "a vacancy of Ti (built at Ti56), 4.2 Å into the electrode from the electrode's outer plane at interface 1: N74, 2.2 Å from the defect's centre, with bonds to five Ti", "r²SCAN": -0.6, "LAK": -0.61, "PBEsol": -0.59}, {"member": "a vacancy of Ti (built at Ti113), in the electrode's outer plane at interface 1: N109, 2.2 Å from the defect's centre, with bonds to four Ti", "r²SCAN": -0.67, "LAK": -0.68, "PBEsol": -0.66}], "agreement": {"margin": 0.1, "all methods": {"on_each_member's_sign": {"agree": 3, "disagree": 0}, "on_each_pair's_order": {"agree": 0, "disagree": 0, "too_close_to_tell": 3}}, "LAK against r²SCAN": {"on_each_member's_sign": {"agree": 3, "disagree": 0}, "on_each_pair's_order": {"agree": 0, "disagree": 0, "too_close_to_tell": 3}, "mean_difference": -0.01, "mean_absolute_difference_as_percent_of_the_mean_size": 1.6, "mean_absolute_difference_in_changes_between_members_as_percent_of_their_mean_size": null}, "PBEsol against r²SCAN": {"on_each_member's_sign": {"agree": 3, "disagree": 0}, "on_each_pair's_order": {"agree": 0, "disagree": 0, "too_close_to_tell": 3}, "mean_difference": 0.0133, "mean_absolute_difference_as_percent_of_the_mean_size": 2.2, "mean_absolute_difference_in_changes_between_members_as_percent_of_their_mean_size": null}}}]}